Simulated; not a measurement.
{"formula": "La7PtBr12", "space_group": "R-3", "property": "orbital make-up of the electronic states", "method": {"name": "r²SCAN+rVV10, with Löwdin's projections of the states", "program": "our DFT code", "known_error": "In our tests on 61 crystals, our DFT code and VASP agreed within 0.05 eV on a centre and 1 point on a share nine times in ten, but another choice of orbitals often changes a share by 10 to 60% of itself, and typically moves a centre by 0.1 eV, or by 0.3 for an early metal's d and 0.7 for a metal's p."}, "notes": ["Our DFT code projects the states on free atoms' orbitals, made orthogonal by Löwdin's method, and our own script averages over energy, so counts and shares are approximate.", "A shell's centre is the mean energy of the middle 80% of its filled states, over all its element's atoms, and its marks are the means around their 10% and 90% points. Its count includes its share of the bonds, so a formally empty shell has one too.", "Energies are from the Fermi level, and states are counted down to −12 eV, or −17 for La 5d and Br 4p. A shell may have gaps between its marks, so its centre is a mean and needn't be a level. Weight in a distant band can pull a mark far out, and the centre too.", "Densities of states are of both spins, and are converged to about 5%, except beside narrow peaks and in dips. Those at the Fermi level are averaged over about 0.1 eV, so beside a steep edge they take in its tail.", "The rest of the states lies in shells that aren't named, such as most elements' outer s, or in no orbital, as between the atoms. Most metals' empty p shells aren't projected on, so their neighbours' counts and shares take in part of that weight.", "The d shell of La is wide enough to take in part of the neighbours' states, so its weight in the filled states and at the Fermi level can be too high.", "The f shell of La is empty in the free atom, so its count is mixed in from other states, and its weight in the filled states and at the Fermi level depends much on the projection.", "These states are calculated without spin–orbit coupling, which would split Br 4p and Pt 5d."], "values": {"filled_shells": {"La 5d": {"electrons_per_atom": 1.9, "centre_eV": -3.29, "lower_mark_eV": -6.7, "upper_mark_eV": -0.2}, "La 4f": {"electrons_per_atom": 0.2, "centre_eV": -3.19, "lower_mark_eV": -5.3, "upper_mark_eV": -0.2}, "Pt 5d": {"electrons_per_atom": 8.6, "centre_eV": -3.97, "lower_mark_eV": -4.2, "upper_mark_eV": -3.8}, "Br 4p": {"electrons_per_atom": 5.3, "centre_eV": -5.11, "lower_mark_eV": -5.9, "upper_mark_eV": -4.4}}, "states_at_the_fermi_level_per_eV_per_atom": 0.24, "mean_states_per_eV_per_atom_in_ranges_from_the_fermi_level": {"−1.5 to 0 eV": 0.23, "−0.3 to 0 eV": 0.51, "0 to 0.3 eV": 0.51, "0 to 1.5 eV": 1.96}, "shares_at_the_fermi_level_percent": {"La 5d": 72, "La 4f": 10, "Br 4p": 6, "Pt 5d": 2, "the rest": 10}, "states_at_the_fermi_level_per_eV_per_atom_of_its_element": {"La 5d": 0.49, "La 4f": 0.068, "Pt 5d": 0.11, "Br 4p": 0.023}}, "structure": {"cell": {"a": 15.465, "c": 10.116}, "sites": [["La", "3a", 0, 0, 0], ["La", "18f", 0.0434, 0.1672, 0.3327], ["Pt", "3b", 0, 0, 0.5], ["Br", "18f", 0.0282, 0.5908, 0.1604], ["Br", "18f", 0.0497, 0.1897, 0.8505]], "relaxed_in": "r²SCAN+rVV10", "starting_structure": "a calculated one from the Alexandria database"}, "ground_state": {"method": "r²SCAN+rVV10", "program": "our DFT code", "energy_above_hull_meV_per_atom": 44, "magnetic_order": "none"}, "notes_on_the_results": {"notes": ["Within 1.5 eV of the Fermi level the density of states, per eV and atom and averaged over about 0.1 eV, is highest (9.79) at the upper end of that range. Unaveraged, it is under 0.002, as in a gap or a very light band, from about −3.37 to −0.72 eV."]}, "run_times": {"this_property": ["Our DFT code, r²SCAN+rVV10 single point with density of states (20 atoms, 5×5×5 k-mesh, 8×8×8 k-mesh for the density of states): 92 s on 16 vCPUs (Intel Xeon)."]}}